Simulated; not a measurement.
{"formula": "ZrSiO4", "space_group": "I4_1/amd", "property": "the elastic constants, and the bulk, shear and Young's moduli", "method": {"name": "small strains, starting from the crystal as relaxed in MS2", "program": "VASP 6.6.1", "run_in": "MS2", "as_run": ["VASP strained the relaxed crystal, in MS2."], "in_general": "The cell is strained slightly along each independent direction, its atoms are relaxed, and the elastic constants are read from the stresses, in the ground state's own method and magnetic order. The moduli are Hill's means for a dense polycrystal at 0 K. They say how a perfect crystal gives at first, and nothing of when it yields or breaks. Our DFT code, VASP or ABINIT gives the forces and stresses, and our own scripts fit the constants to them. Outside our DFT code they also relax the atoms, and they correct VASP's stress for its cutoff."}, "notes": ["VASP strained the relaxed crystal, in MS2."], "structure": {"origin_choice": 2, "cell": {"a": 6.626, "c": 5.977}, "sites": [["Zr", "4a", 0, 0.75, 0.125], ["Si", "4b", 0, 0.25, 0.375], ["O", "16h", 0, 0.0662, 0.1951]], "relaxed_in": "MS2", "starting_structure": "a measured one from the Crystallography Open Database"}, "values": {"bulk_modulus_in_GPa": 223, "shear_modulus_in_GPa": 103, "Young's_modulus_in_GPa": 268}, "notes_on_the_results": {"notes": ["Elastic constants in GPa (atoms relaxed under strains of about 1%, x along a and y in the plane of a and b): C₁₁ = 406, C₁₂ = 64.5, C₁₃ = 154, C₃₃ = 478, C₄₄ = 107, C₆₆ = 46.8.", "A polycrystal, by Hill's mean: bulk modulus 223 GPa, shear modulus 103 GPa, Young's modulus 268 GPa, Poisson's ratio 0.30."]}, "run_times": {"this_calculation": ["The learned potential PET-OMat, finite-difference Hessian to precondition DFT's relaxation, 4 runs (12 atoms): 9 to 12 s each on 4 vCPUs (AMD EPYC), summing to 42 s.", "VASP, MS2 relaxation in a fixed cell for the elastic constants, 4 runs (12 atoms, 144 k-points): from 1.8 min (2 steps) to 2.6 min (3 steps) on 16 vCPUs, summing to 8.6 min.", "Together these used 2.3 vCPU-hours."]}}